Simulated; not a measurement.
{"formula": "Fe3Ni3Ir2", "space_group": "Immm", "property": "magnetic ground state among collinear orders", "method": {"name": "r²SCAN", "program": "dft", "known_error": "On metals of V to Ni other than oxides and halides in our tests, it told rightly whether a magnet has a net moment or is an antiferromagnet in 82 of 96, made strong magnets' net moments 14% too large on average, and gave moments to 13 of 22 that have no magnetic order. Its competing phases and elements may have used any of our builds. Put on one zero, their energies agreed within 0.13 meV per atom in nine of ten, but about one magnetic run in fifty ended in another state."}, "notes": ["The moments are spins alone, and a site's is that within a sphere whose radius is about 0.4 of its atom's shortest bond.", "A label such as Fe1 counts that element's sites, in the structure's order.", "The values with spin–orbit coupling rest on a further run, with no atom moved and the spins started along c. All the others leave it out.", "r²SCAN puts the magnetic metals Cr, Fe and Co too low in energy beside many of their compounds, so one that has been made can seem unstable, most of all where that element is among its competing phases.", "Plain r²SCAN's moments in the antiferromagnetic metals that we tested were about right where the measured ones are large, but 1 to 2 μB too high where those are about 2 μB or less. Plain r²SCAN also gives moments, small or large, to many metals that have no magnetic order."], "caution": "Some of these results are doubtful; see the notes after them.", "structure": {"cell": {"a": 3.739, "b": 3.721, "c": 13.944}, "sites": [["Fe", "2a", 0, 0, 0], ["Fe", "4j", 0.5, 0, 0.1215], ["Ni", "2c", 0.5, 0.5, 0], ["Ni", "4j", 0.5, 0, 0.3798], ["Ir", "4i", 0, 0, 0.2501]], "relaxed_in": "r²SCAN", "starting_structure": "a calculated one from the Alexandria database"}, "values": {"magnetic_order": "antiferromagnetic", "kind_of_order_is_decided_in_this_method": true, "net_moment_μB_per_formula_unit": 0.0, "site_moments_μB": {"Fe1": [3.04, -3.04], "Fe2": [3.02, -3.02], "Ni1": [0.8, -0.8], "Ni2": [0.69, -0.69]}, "with_spin_orbit": {"sizes_of_spin_moments_μB": {"Fe": 3.02, "Ni": {"from": 0.67, "to": 0.8}}}, "without_it_on_the_same_k_points": {"sizes_of_spin_moments_μB": {"Fe": 3.02, "Ni": {"from": 0.69, "to": 0.8}}}, "list_of_orders": [{"order": "the ground state's order (spins opposed in none of the Fe1–Fe2 pairs at 2.52 Å, none of the Fe1–Fe1 pairs at 3.71 Å, all of the Fe2–Fe2 pairs at 4.50 Å and all of the Fe1–Fe2 pairs at 5.65 Å)", "energy_meV_per_magnetic_atom": -21}, {"order": "parallel spins", "energy_meV_per_magnetic_atom": 0}, {"order": "spins opposed in half of the Fe1–Fe2 pairs at 2.52 Å, none of the Fe1–Fe1 pairs at 3.71 Å, all of the Fe2–Fe2 pairs at 4.50 Å and half of the Fe1–Fe2 pairs at 5.65 Å", "energy_meV_per_magnetic_atom": 63}, {"order": "spins opposed in all of the Fe1–Fe2 pairs at 2.52 Å, all of the Fe1–Fe1 pairs at 3.71 Å, half of the Fe2–Fe2 pairs at 4.50 Å and half of the Fe1–Fe2 pairs at 5.65 Å", "energy_meV_per_magnetic_atom": 102}]}, "ground_state": {"method": "r²SCAN", "program": "dft", "energy_above_hull_meV_per_atom": 106}, "notes_on_the_results": {"notes": ["By their coarse meshes of k-points, the list's energies can be several meV off.", "Spins are parallel out to 3.39 Å, and opposed in all of the Fe2–Ni2 pairs at 3.60 Å and in none of the Fe1–Fe1 pairs at 3.72 Å. The spins form (001) layers 1.7 to 3.6 Å apart, three up and three down.", "This is the lowest state found from 13 collinear starts. The list's distances and energies, per Fe or Ni atom, are from rougher runs with fewer k-points, on the structure relaxed from parallel spins. With the two compared states relaxed and with the full k-points, this state lies 22 meV per Fe or Ni atom below parallel spins. The list leaves out further states, from +68 up."]}}